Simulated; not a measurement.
{"formula": "PrRhGe3", "space_group": "I4mm", "property": "electric field gradients and quadrupole couplings", "method": {"name": "r²SCAN", "program": "our DFT code", "known_error": "In our tests on 74 crystals, 83 quadrupole couplings of various elements lay typically 10% from the measured ones, and within 25% four times in five, though small ones can be far off."}, "notes": ["The gradients are for atoms at rest. Vzz is the tensor's principal value of largest size. A coupling is the size of eQVzz/h, for the isotope's tabulated quadrupole moment Q (Stone, IAEA, INDC(NDS)-0833, 2021). A site's number counts its element's sites in the structure's order.", "In our tests on five metals of lanthanides with 4f in the core, each relaxed in both codes, our DFT code's and VASP's gradients at atoms other than the lanthanide and Pt differed by up to a quarter, and small ones and their asymmetries by more.", "Any hyperfine field from the 4f moments of Pr is left out.", "The remaining notes are on the crystal's structure and ground state.", "Pr is calculated as trivalent, with its 4f electrons held in the core, so their moment and levels are left out. Its PAW file is pslibrary's, regenerated with an added f projector that was set by agreement with VASP."], "caution": "Some of these results are doubtful; see the notes after them.", "structure": {"cell": {"a": 4.418, "c": 10.046}, "sites": [["Pr", "2a", 0, 0, 0], ["Rh", "2a", 0, 0, 0.3404], ["Ge", "2a", 0, 0, 0.579], ["Ge", "4b", 0, 0.5, 0.2377]], "relaxed_in": "r²SCAN", "starting_structure": "a calculated one from the Materials Project"}, "values": {"sites": {"Pr": {"Vzz_1e21_V_per_m2": null}, "Rh": {"Vzz_1e21_V_per_m2": -3.44, "asymmetry": 0.0}, "Ge1": {"Vzz_1e21_V_per_m2": -8.95, "asymmetry": 0.0, "Vzz_axis": "along c (towards a neighbouring Rh)", "isotope": "73Ge", "quadrupole_coupling_size_MHz": 42.4, "highest_NQR_line_MHz": 7.07}, "Ge2": {"Vzz_1e21_V_per_m2": 15.0, "asymmetry": 0.17, "Vzz_axis": "at right angles to c", "isotope": "73Ge", "quadrupole_coupling_size_MHz": 71.1, "highest_NQR_line_MHz": 11.8}}}, "ground_state": {"method": "r²SCAN", "program": "our DFT code", "energy_above_hull_meV_per_atom": 0, "magnetic_order_without_4f_moments": "none"}, "notes_on_the_results": {"notes": ["In 10²¹ V/m², Vzz comes out as +0.48 (asymmetry 0.00) at Pr. That isn't given as a value, since the 4f electrons are frozen as a round shell, which leaves out their own gradient.", "By Löwdin's projections, Ge1's p orbital along the axis of Vzz holds 1.01 electrons, and the two across it 0.90 each on average; Ge2's p orbital along the axis of Vzz holds 0.73 electrons, and the two across it 0.97 each on average. These counts move charge from anions to cations, so they compare only between sites with like neighbours, and to about 0.03 electron. In our tests such counts followed large changes of a gradient, but not always those of about 10%.", "At Rh, a coarser mesh of k-points may change the gradient by up to a quarter, or by 0.04 × 10²¹ V/m² where it is small."]}, "run_times": {"this_property": ["Our DFT code, r²SCAN single point with electric field gradients, 2 runs (5 atoms): 18 s (2,025 k-points) and 35 s (4,000 k-points) on 4 vCPUs (AMD EPYC).", "Our DFT code, r²SCAN single point (5 atoms, 864 k-points): 18 s on 4 vCPUs (AMD EPYC).", "Together these used 4.7 vCPU-minutes."]}}